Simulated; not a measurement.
{"material": "amorphous SiO₂/largely crystalline HfO₂ with an oxide layer of 75% Be and 25% Mg", "family": "dipole layers between amorphous silica and largely crystalline hafnia", "design": {"dopant": "Be", "codopant": "Mg", "share": 25}, "added_cations_1e14_per_cm2": {"Be": 5.44, "Mg": 1.81}, "method": "Learned potentials made this structure. NEP89 quenched the two films, and PET-MAD relaxed them, and then, with every mass set to 25 u, melted the middle of the stack at 5000 K, held it at 3200 K for 4.5 ps, cooled it to 1400 K in 9 ps and then to 100 K, and relaxed it. r²SCAN at 500 eV (PAW, Γ point, dipole correction) then relaxed it for up to 12 steps, towards 0.12 eV/Å. Atoms tagged 0 stayed where the potentials put them, and those tagged 2 moved as one body. The undoped stacks' and crystalline oxides' values were calculated beforehand in the DFT code, with the same PAW files. A threshold shift is the vacuum step of a blank, which is the same stack with a layer of HfO₂, less this stack's.", "check_against_measurements": "This method missed its check: for six elements, differences between mean shifts were 0.32 V off, where 0.25 was allowed and predicting no change gives 0.44. That supports a large change's direction, and not its size. The other quantities are unchecked. No measured shift was compared for Be.", "limits": "There is no silicon channel, gate metal or fixed charge, and the layer was put at the interface by hand. The potentials have no explicit long-range electrostatics. PET-MAD's energies favour large dipoles more than r²SCAN's do, so it probably exaggerates differences between layers. The slab's free faces can set its gap. The melt's height is fixed by an assumed volume for each oxide, which the added thickness mostly repeats.", "note": "This is one small glass. Its step scatters from glass to glass by 0.6 to 1.2 V, depending on the layer, so only the mean of many is a prediction. A state's shares are as the DFT code divides it among the atoms, and another division would give other shares.", "zero_of_the_shifts": "The blank only adds HfO₂ to HfO₂, which should shift nothing, yet its vacuum step lies 0.26 ± 0.05 V from that of the stack with no layer, for an unknown cause. So the zero of these shifts is unsure by about that much, and those from the blank were mostly more negative than the measured ones.", "threshold_shift_of_all_cells_V": {"mean": 0.016, "standard_error": 0.08, "cells": 127, "mean_from_the_stack_with_no_layer": 0.277}, "r2SCAN": {"vacuum_step_hafnia_less_silica_eV": 0.445, "slab_gap_eV": 2.676, "highest_filled_state_shares": {"Si": 0.0, "O": 0.96, "Hf": 0.04, "Be": 0.0, "Mg": 0.0}, "lowest_empty_state_shares": {"Si": 0.49, "O": 0.51, "Hf": 0.0, "Be": 0.0, "Mg": 0.0}, "threshold_shift_V": -1.406, "largest_force_left_eV_per_angstrom": 0.072, "dopants": {"Be": {"effective_coordination_number": 3.28, "oxygen_bond_angstrom": 1.57, "share_of_its_oxygens_on_Si": 0.35, "share_of_its_oxygens_on_Hf": 0.65}, "Mg": {"effective_coordination_number": 4.18, "oxygen_bond_angstrom": 2.017, "share_of_its_oxygens_on_Si": 0.44, "share_of_its_oxygens_on_Hf": 0.56}}, "Si_O_Si_bridges": 40, "oxygens_on_one_Si": 15, "O_O_bonds": 0}, "structure_from_the_learned_potentials": {"cell_angstrom": [10.5, 10.5, 28.0], "elements": "Si O Si O O Si Si O Si O O O O Si O Si O O O O Si O Si O O Si Si Si O O O O Si O O Si O O O Si O O O Si O Si O O O O O O O Si Si O O O O O O O Si Si Si O Si O O Si O O Hf Hf Hf Hf Hf O O O Hf Hf O Hf Hf O O O O O O Hf O O O O O O Hf Hf O Hf O O O O O O Hf O O O Hf O Hf O Hf Hf O O O O O Hf O Hf O O O O O Hf Hf O Hf Hf O O O O O O O O Be O O Be O Mg O Mg Be Be Be Be O O O O", "tags": "1111001010010000000001011110000101010010101000101011001100011111111100112221222221112211211212121111121211121212221211212212121212211221211121221111111111111111", "positions_angstrom": [[7.416, 4.849, 9.266], [5.541, 1.93, 11.933], [9.1, 1.341, 14.815], [9.456, 0.818, 18.831], [0.617, 8.298, 5.902], [5.634, 7.336, 8.583], [5.844, 3.566, 11.697], [6.863, 6.361, 9.032], [8.917, 9.427, 10.969], [8.092, 10.269, 7.979], [0.619, 5.64, 6.038], [4.92, 7.87, 9.938], [3.835, 1.949, 5.412], [0.667, 4.243, 6.868], [4.625, 6.351, 7.757], [8.202, 0.136, 6.384], [4.425, 3.103, 7.654], [7.179, 9.641, 5.572], [0.771, 4.534, 8.466], [8.822, 2.155, 8.613], [4.677, 1.736, 8.492], [6.836, 3.85, 10.412], [8.435, 2.931, 7.246], [2.519, 8.914, 9.798], [9.294, 6.335, 12.388], [2.342, 8.324, 13.501], [4.145, 1.231, 11.372], [1.352, 7.004, 6.498], [7.817, 1.752, 6.261], [5.42, 7.312, 5.411], [9.778, 3.491, 6.546], [0.004, 9.511, 10.451], [3.579, 0.453, 6.055], [6.432, 3.822, 13.213], [2.006, 3.444, 6.435], [3.85, 8.743, 10.758], [9.753, 10.49, 5.904], [1.272, 7.04, 8.132], [3.361, 8.031, 12.149], [5.799, 8.831, 5.977], [4.498, 10.152, 11.121], [2.869, 7.014, 5.95], [2.931, 1.44, 12.356], [7.788, 0.97, 9.027], [6.238, 1.427, 8.816], [0.658, 9.84, 6.4], [8.855, 5.264, 9.927], [2.009, 0.063, 5.845], [2.651, 5.534, 10.02], [0.725, 9.852, 8.009], [8.12, 0.241, 10.427], [2.715, 1.557, 15.895], [3.978, 0.544, 7.633], [3.627, 3.347, 6.258], [10.101, 6.846, 13.719], [8.779, 9.368, 12.517], [5.976, 8.555, 7.57], [4.214, 4.76, 5.659], [7.401, 4.099, 7.769], [9.088, 8.267, 17.572], [8.527, 7.938, 10.38], [3.876, 1.833, 9.885], [9.304, 6.561, 10.783], [1.307, 5.826, 9.307], [9.346, 1.834, 17.608], [3.195, 7.366, 14.506], [1.02, 9.027, 9.344], [0.363, 6.728, 10.308], [4.566, 9.791, 5.494], [4.319, 6.324, 6.154], [8.28, 3.077, 17.58], [9.106, 7.811, 14.586], [6.906, 4.486, 21.058], [9.494, 2.732, 22.156], [4.243, 9.735, 22.149], [2.156, 4.904, 14.492], [9.496, 9.732, 22.154], [8.347, 0.986, 22.582], [5.497, 6.233, 20.573], [2.776, 6.234, 20.769], [1.66, 4.486, 21.06], [5.31, 6.525, 18.455], [5.426, 6.436, 13.612], [2.146, 2.643, 17.719], [9.493, 6.231, 22.156], [5.537, 4.488, 22.532], [9.188, 0.786, 16.369], [1.704, 4.245, 19.018], [0.287, 7.987, 22.522], [4.275, 8.381, 18.523], [0.132, 5.609, 14.633], [1.66, 7.986, 21.052], [10.409, 0.832, 14.028], [8.346, 4.486, 22.584], [5.166, 0.456, 14.976], [0.286, 4.481, 22.53], [1.947, 4.538, 16.546], [2.027, 1.011, 18.941], [1.831, 1.268, 14.054], [2.73, 9.688, 18.354], [2.887, 5.535, 12.732], [6.909, 7.98, 21.054], [3.523, 5.971, 17.753], [2.773, 2.737, 20.772], [6.543, 1.117, 18.821], [1.582, 3.233, 13.914], [6.831, 8.726, 14.476], [0.248, 2.728, 20.574], [6.102, 2.944, 17.92], [8.027, 6.231, 20.762], [6.761, 7.951, 18.901], [5.494, 2.743, 20.573], [6.91, 0.985, 21.054], [2.773, 9.736, 20.761], [10.234, 9.516, 18.432], [5.536, 0.987, 22.521], [9.442, 4.399, 16.194], [5.882, 9.759, 18.382], [8.347, 7.978, 22.582], [6.166, 3.171, 15.91], [8.022, 2.737, 20.768], [3.096, 7.989, 22.579], [1.185, 9.76, 17.151], [4.244, 2.737, 22.159], [1.471, 8.017, 18.938], [1.657, 0.985, 21.055], [6.832, 9.573, 16.667], [3.096, 0.984, 22.58], [0.884, 7.7, 13.215], [0.245, 9.736, 20.568], [5.537, 7.986, 22.525], [7.782, 7.739, 16.237], [6.061, 4.992, 14.871], [3.096, 4.488, 22.589], [4.245, 6.236, 22.158], [1.453, 5.981, 18.209], [5.496, 9.731, 20.566], [2.376, 9.811, 13.958], [0.163, 2.73, 17.203], [6.352, 4.73, 18.722], [0.252, 6.23, 20.575], [4.068, 3.31, 17.665], [0.287, 0.98, 22.528], [8.019, 9.732, 20.772], [4.085, 0.757, 15.996], [5.879, 6.844, 16.442], [4.089, 4.768, 15.306], [8.15, 8.765, 13.699], [7.648, 0.755, 14.38], [5.084, 7.912, 14.916], [10.213, 5.756, 17.417], [6.149, 1.994, 14.168], [3.97, 6.557, 13.17], [3.258, 5.034, 11.316], [6.596, 10.23, 15.154], [3.592, 4.664, 16.812], [4.26, 0.156, 17.431], [9.091, 2.961, 14.837], [4.53, 4.296, 11.307], [7.91, 5.594, 15.689]]}, "structure_after_r2SCAN": {"cell_angstrom": [10.5, 10.5, 28.0], "elements": "Si O Si O O Si Si O Si O O O O Si O Si O O O O Si O Si O O Si Si Si O O O O Si O O Si O O O Si O O O Si O Si O O O O O O O Si Si O O O O O O O Si Si Si O Si O O Si O O Hf Hf Hf Hf Hf O O O Hf Hf O Hf Hf O O O O O O Hf O O O O O O Hf Hf O Hf O O O O O O Hf O O O Hf O Hf O Hf Hf O O O O O Hf O Hf O O O O O Hf Hf O Hf Hf O O O O O O O O Be O O Be O Mg O Mg Be Be Be Be O O O O", "tags": "1111001010010000000001011110000101010010101000101011001100011111111100112221222221112211211212121111121211121212221211212212121212211221211121221111111111111111", "positions_angstrom": [[7.455, 4.867, 9.256], [5.593, 1.994, 11.89], [9.149, 1.468, 14.733], [9.537, 0.99, 18.753], [0.617, 8.298, 5.902], [5.634, 7.336, 8.583], [5.9, 3.622, 11.656], [6.863, 6.361, 9.032], [8.967, 9.466, 10.945], [8.092, 10.269, 7.979], [0.619, 5.64, 6.038], [4.946, 7.901, 9.929], [3.835, 1.949, 5.412], [0.667, 4.243, 6.868], [4.625, 6.351, 7.757], [8.202, 0.136, 6.384], [4.425, 3.103, 7.654], [7.179, 9.641, 5.572], [0.771, 4.534, 8.466], [8.822, 2.155, 8.613], [4.677, 1.736, 8.492], [6.936, 3.85, 10.401], [8.435, 2.931, 7.246], [2.578, 8.994, 9.757], [9.289, 6.418, 12.351], [2.356, 8.408, 13.445], [4.202, 1.279, 11.362], [1.352, 7.004, 6.498], [7.817, 1.752, 6.261], [5.42, 7.312, 5.411], [9.778, 3.491, 6.546], [0.063, 9.578, 10.465], [3.579, 0.453, 6.055], [6.461, 3.927, 13.158], [2.006, 3.444, 6.435], [3.894, 8.809, 10.734], [9.753, 10.49, 5.904], [1.272, 7.04, 8.132], [3.37, 8.108, 12.101], [5.799, 8.831, 5.977], [4.571, 10.203, 11.101], [2.869, 7.014, 5.95], [2.987, 1.5, 12.333], [7.788, 0.97, 9.027], [6.238, 1.427, 8.816], [0.658, 9.84, 6.4], [8.898, 5.324, 9.872], [2.009, 0.063, 5.845], [2.696, 5.548, 9.954], [0.725, 9.852, 8.009], [8.142, 0.266, 10.422], [2.785, 1.71, 15.817], [3.978, 0.544, 7.633], [3.627, 3.347, 6.258], [10.128, 6.95, 13.662], [8.836, 9.396, 12.484], [5.976, 8.555, 7.57], [4.214, 4.76, 5.659], [7.401, 4.099, 7.769], [9.174, 8.45, 17.483], [8.596, 7.996, 10.298], [3.876, 1.849, 9.873], [9.336, 6.612, 10.748], [1.324, 5.829, 9.298], [9.398, 1.996, 17.531], [3.203, 7.431, 14.435], [1.063, 9.077, 9.36], [0.411, 6.739, 10.318], [4.566, 9.791, 5.494], [4.319, 6.324, 6.154], [8.32, 3.226, 17.492], [9.162, 7.908, 14.556], [6.99, 4.653, 20.935], [9.577, 2.9, 22.034], [4.327, 9.902, 22.027], [2.191, 4.982, 14.407], [9.579, 9.899, 22.031], [8.43, 1.153, 22.459], [5.58, 6.4, 20.451], [2.859, 6.402, 20.646], [1.743, 4.653, 20.938], [5.336, 6.675, 18.358], [5.46, 6.551, 13.52], [2.194, 2.823, 17.658], [9.576, 6.398, 22.033], [5.621, 4.655, 22.41], [9.251, 0.939, 16.294], [1.748, 4.422, 18.903], [0.37, 8.155, 22.4], [4.344, 8.537, 18.416], [0.182, 5.699, 14.53], [1.743, 8.153, 20.93], [10.455, 0.95, 13.949], [8.429, 4.653, 22.462], [5.22, 0.583, 14.888], [0.37, 4.648, 22.408], [1.994, 4.671, 16.442], [2.07, 1.156, 18.818], [1.878, 1.362, 14.021], [2.809, 9.849, 18.234], [2.955, 5.594, 12.64], [6.992, 8.147, 20.932], [3.541, 6.146, 17.644], [2.856, 2.904, 20.65], [6.63, 1.269, 18.716], [1.617, 3.32, 13.8], [6.868, 8.818, 14.41], [0.332, 2.895, 20.452], [6.138, 3.096, 17.868], [8.111, 6.398, 20.64], [6.827, 8.082, 18.746], [5.577, 2.91, 20.451], [6.993, 1.152, 20.932], [2.856, 9.903, 20.639], [10.332, 9.703, 18.302], [5.619, 1.154, 22.399], [9.474, 4.526, 16.109], [5.956, 9.918, 18.279], [8.43, 8.145, 22.459], [6.206, 3.313, 15.845], [8.105, 2.904, 20.645], [3.18, 8.156, 22.457], [1.291, 9.895, 16.998], [4.327, 2.904, 22.036], [1.527, 8.196, 18.819], [1.741, 1.152, 20.932], [6.9, 9.718, 16.568], [3.18, 1.151, 22.458], [0.899, 7.801, 13.117], [0.329, 9.904, 20.446], [5.62, 8.153, 22.403], [7.825, 7.86, 16.212], [6.102, 5.127, 14.814], [3.179, 4.656, 22.467], [4.328, 6.403, 22.036], [1.478, 6.165, 18.114], [5.579, 9.898, 20.444], [2.406, 9.892, 13.905], [0.212, 2.893, 17.101], [6.421, 4.895, 18.608], [0.336, 6.398, 20.453], [4.114, 3.499, 17.578], [0.37, 1.147, 22.406], [8.103, 9.9, 20.65], [4.16, 0.93, 15.916], [5.905, 6.953, 16.344], [4.129, 4.907, 15.215], [8.198, 8.85, 13.681], [7.709, 0.852, 14.294], [5.115, 8.02, 14.822], [10.264, 5.919, 17.279], [6.231, 2.128, 14.155], [3.997, 6.628, 13.119], [3.337, 5.084, 11.245], [6.641, 10.337, 15.061], [3.614, 4.832, 16.716], [4.348, 0.337, 17.346], [9.108, 3.088, 14.734], [4.609, 4.346, 11.183], [7.952, 5.731, 15.602]]}, "run_times": ["melt and quench of 2 cells with the learned potential PET-MAD, 64 runs (160 atoms): 1,995 to 9,053 s each on 4 vCPUs (AMD EPYC, Intel Xeon).", "r²SCAN relaxation, 128 runs (160 atoms): 138 to 1,126 s each on 16 vCPUs (AMD EPYC, Intel Xeon).", "HSE06 single point, 4 runs (160 atoms): 583 to 738 s each on 16 vCPUs (Intel Xeon)."]}